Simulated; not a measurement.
{"formula": "HfSiO4", "space_group": "I4_1/amd", "property": "band gap", "method": {"name": "HSE06, without phonons or spin–orbit coupling, but for the values that name the coupling", "program": "dft"}, "notes": ["HSE06's band edges were sought on its k-mesh, at points where the ground state's bands lie at or near their edges, and where its own levels pointed to a narrower gap. So a place that symmetry doesn't fix is usually taken from those bands, and is only rough.", "The change that spin–orbit coupling makes to the gap is from HSE06 made self-consistent with it.", "Coordinates of k are in the reciprocal axes of the conventional cell."], "values": {"band_gap_eV": 7.24, "gap_type": "indirect", "valence_top_at": "Γ", "conduction_bottom_at": "near k = (0.53, 0.43, 0.47)", "least_direct_gap_eV": 7.63, "least_direct_gap_at": "near k = (0.33, 0.33, 0.4)", "band_gap_with_spin_orbit_eV": 7.24, "least_direct_gap_with_spin_orbit_eV": 7.63}, "measured": ["Measured on HfSiO4 (amorphous): band gap 6.0 eV."], "structure": {"origin_choice": 2, "cell": {"a": 6.582, "c": 5.971}, "sites": [["Hf", "4a", 0, 0.75, 0.125], ["Si", "4b", 0, 0.25, 0.375], ["O", "16h", 0, 0.0654, 0.1949]], "relaxed_in": "r²SCAN", "starting_structure": "a measured one from the Crystallography Open Database"}, "ground_state": {"method": "r²SCAN", "program": "dft", "energy_above_hull_meV_per_atom": 0, "band_gap_eV": 6.0, "band_gap_with_spin_orbit_eV": 5.99, "magnetic_order": "none"}, "notes_on_the_results": {"on_the_method": {"known_error": "In our tests on 19 crystals other than halides to which it gave over 6 eV, HSE06 missed the measured gap, mostly an edge of absorption, by 0.65 eV on average, and was usually too narrow."}}, "run_times": {"this_property": ["HSE06 single point with band energies, 2 runs (12 atoms): 9 s (3×3×3 k-mesh, bands at 2 k-points) and 18 s (45 k-points, bands at 4 k-points) on 16 vCPUs (AMD EPYC).", "HSE06+SOC single point with band energies (12 atoms, 3×3×3 k-mesh, bands at 2 k-points): 42 s on 16 vCPUs (AMD EPYC).", "Together these used 18 vCPU-minutes."]}}